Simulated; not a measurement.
{"material": "amorphous Hf₃₇La₃₁Al₂₅Si₇ oxide", "nominal_atomic_percent": {"Al": 9.19, "Hf": 13.6, "La": 11.4, "O": 63.24, "Si": 2.57}, "how_its_cells_were_made": "The learned potential PET-MAD-S 1.6 cooled 6 melts of about 99 atoms (starting temperature 4400 to 4500 K) at 96 to 99 K/ps, with its pressure corrected to DFT's, to 45% of their starting temperature, and then to 300 K in a few ps. VASP, in r²SCAN+rVV10 without spin, then relaxed each glass's atoms and volume at 0 K. Springs kept the hot anions from pairing. So fast a quench leaves more disorder than a real glass has, and the composition may really crystallise or unmix.", "cell": "Number 2 of 6. One cell's values scatter about the glass's.", "atoms_in_the_cell": {"Al": 9, "Hf": 14, "La": 11, "O": 62, "Si": 2}, "structure": {"method": "A learned potential's quench, last relaxed in r²SCAN+rVV10 by our DFT code.", "cubic_cell_side_angstrom": 10.979, "positions_angstrom": {"Al": [[5.38, 4.69, 3.61], [10.28, 5.7, 5.91], [8.89, 6.96, 3.91], [9.13, 8.96, 1.87], [0.43, 6.34, 2.7], [5.32, 4.7, 0.76], [3.34, 6.67, 8.01], [9.32, 7.08, 8.22], [10.76, 3.39, 4.09]], "Hf": [[8.11, 2.5, 5.48], [6.79, 5.44, 6.14], [1.51, 8.63, 6.75], [1.39, 0.13, 4.52], [1.01, 0.23, 8.47], [8.54, 6.48, 0.24], [3.04, 6.41, 1.08], [8.99, 0.85, 2.61], [6.21, 2.75, 8.19], [8.15, 3.98, 2.39], [0.72, 0.74, 0.78], [0.16, 3.89, 0.72], [5.96, 5.93, 9.29], [0.74, 5.67, 8.37]], "La": [[4.11, 9.59, 9.73], [5.42, 0.19, 5.06], [0.65, 8.4, 10.73], [3.85, 7.66, 4.18], [2.6, 3.37, 6.11], [3.29, 2.18, 2.69], [9.14, 10.08, 5.65], [8.61, 10.41, 9.72], [9.7, 2.92, 8.37], [3.02, 3.22, 9.76], [6.11, 1.74, 0.26]], "O": [[5.45, 10.31, 0.53], [0.48, 4.11, 9.66], [6.2, 1.92, 6.32], [4.52, 5.7, 2.27], [8.81, 8.67, 3.59], [6.34, 9.55, 8.75], [8.25, 6.02, 2.54], [4.07, 3.69, 4.24], [4.56, 7.36, 9.02], [6.14, 3.93, 10.03], [2.1, 6.83, 2.91], [7.04, 4.08, 4.45], [5.38, 0.8, 2.63], [0.11, 4.51, 2.74], [10.58, 1.17, 9.83], [4.67, 1.74, 8.99], [7.95, 2.14, 1.45], [10.31, 6.81, 9.74], [9.19, 4.51, 0.59], [6.54, 6.08, 0.33], [10.13, 10.37, 1.24], [9.77, 5.38, 7.69], [4.31, 3.08, 0.78], [10.35, 7.47, 1.68], [5.36, 9.25, 3.17], [6.42, 7.11, 7.33], [1.93, 10.87, 10.33], [2.04, 9.2, 4.83], [5.45, 4.7, 7.64], [6.21, 3.95, 2.12], [5.45, 6.03, 4.8], [7.76, 3.78, 7.12], [7.92, 6.42, 9.26], [2.94, 8.21, 0.39], [2.76, 5.0, 8.19], [4.06, 5.39, 10.63], [1.55, 2.08, 7.87], [8.5, 8.65, 7.79], [1.78, 0.29, 2.46], [10.39, 0.14, 3.95], [6.69, 9.46, 6.11], [3.16, 7.4, 6.43], [10.58, 6.51, 4.27], [1.16, 2.41, 4.43], [10.46, 2.09, 1.59], [2.54, 9.92, 7.93], [10.76, 7.47, 6.94], [9.86, 3.95, 5.49], [0.5, 10.51, 6.44], [0.98, 5.1, 6.39], [9.17, 2.68, 3.62], [8.46, 6.43, 5.55], [10.69, 9.66, 9.0], [9.18, 1.32, 6.72], [7.76, 0.73, 4.37], [3.2, 0.95, 4.96], [8.47, 8.49, 0.27], [7.6, 10.37, 1.95], [7.62, 1.69, 9.21], [1.82, 7.4, 8.67], [1.22, 5.69, 0.75], [1.73, 2.56, 0.67]], "Si": [[5.93, 10.3, 2.09], [6.86, 8.67, 7.5]]}}, "density": {"method": "The volume that VASP's r²SCAN+rVV10 gave after the learned potential's quench.", "known_error": "It was 4% from the measured density (root mean square) in 45 oxide glasses and dense films.", "g_per_cm3": 6.67}, "thermal_conductivity": {"method": "Calculated by the harmonic theory of Allen and Feldman, in r²SCAN+rVV10 without spin, by our plane-wave PAW DFT code. That relaxed the cell's atoms again at its volume, to 0.003 eV/Å, and found its force constants by perturbation theory, at 500 eV and Γ. They were interpolated to 4×4×4 wavevectors, with the long-ranged forces of the Born charges. A mode's diffusivity sums its couplings to the others by the heat flux, and we gave that sum's delta function a Gaussian's standard deviation of 1.2 meV, which is four spacings of the lower half of the modes. The modes have Bose–Einstein statistics, and the structure is frozen at every temperature. Anharmonicity, the long free paths of sound waves, any electrons' heat and a film's interfaces are left out.", "known_error": "It usually reads low, and it failed its check on films. For about 55 bulk oxide glasses at room temperature, it gave a median 0.8 of the measured value, and 0.65 to 1.1 for eight in ten. About a quarter of those were measured as diffusivities, which we multiplied by our own heat capacities. For 19 oxide and nitride films the median was 0.8 too, but that range was 0.5 to 1.6, and it predicted the changes between one laboratory's films no better than assuming none. In–Zn and In–Ga–Zn oxides read 0.45 to 0.75, and no oxide of Hf or Zr could be checked. Other temperatures are nearly unchecked, and the cold values can be much lower still, as Si₃N₄'s was at 100 K.", "at_300_k_w_per_m_k": 0.74, "along_x_y_and_z_at_300_k_w_per_m_k": [0.743, 0.701, 0.774], "by_temperature_w_per_m_k": {"100 K": 0.37, "150 K": 0.509, "200 K": 0.612, "250 K": 0.687, "300 K": 0.74, "400 K": 0.806, "500 K": 0.843, "600 K": 0.865}}, "dielectric_response": {"method": "Perturbation theory in r²SCAN+rVV10 by our DFT code, on a shifted 2×2×2 mesh, with the ions' part from the harmonic modes at Γ. One soft mode can dominate that part in a cell.", "known_error": "These weren't themselves checked against measurements. In 356 oxide cells both constants were a median 2% above those of a method in VASP, whose static constant erred by about 25% against measured oxides. That one was 1.6 to 1.8 times too high for five of nine films with much La or Zr, and only 0.4 to 0.6 of the four highest measured constants, those of Nb₂O₅, SrTa₂O₆, LaLuO₃ and a bismuth borate.", "electronic_dielectric_constant": 3.8, "static_dielectric_constant": 16.4, "mean_born_charges_e": {"Al": 2.94, "Hf": 4.69, "La": 4.12, "O": -2.32, "Si": 3.34}}, "run_times": ["r²SCAN+rVV10 relaxation, perturbation theory with a field and Allen–Feldman sums in our DFT code (98 atoms): 991 s on 16 vCPUs (AMD EPYC)."]}